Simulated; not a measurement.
{"formula": "RbMgP", "space_group": "P4/nmm", "property": "lattice thermal conductivity", "of": {"temperature_K": 300}, "method": {"name": "the phonons' Boltzmann equation with three-phonon, four-phonon and isotope scattering, and wave-like tunnelling between branches, on forces from r²SCAN+rVV10", "program": "The DFT code, phono3py 4.13 and FourPhonon 1.3, with our own scripts for the force constants", "known_error": "In our test of r²SCAN near 300 K on 44 crystals that are bonded in three dimensions, it lay typically 13% above single crystals' measured values and 50% above polycrystals', and one in ten was off by a factor of 2."}, "notes": ["The crystal is taken as perfectly ordered, and any mixing of its elements on one kind of site, as in a solid solution, would usually lower the conductivity, and greatly if their masses differ widely.", "The conductivity is a mean over directions, for the perfect lattice as it is at 0 K, whether or not that survives to this temperature.", "The force constants were fitted to the forces in 108 randomly displaced supercells, with Born charges found by perturbation theory with r²SCAN.", "The strongest bonds set the cubic forces' share, which says little of a loosely held atom.", "The carriers' medians are weighted by the heat that each mode carries, and that of the free path needn't be the product of the other two. These medians follow whichever modes still carry the heat, so more scattering can raise them.", "The carriers' speed along a direction is only its part that way, and the figures that name no direction are of the mean.", "Branches are counted from the lowest at each wavevector.", "The phonons' mesh has 2,025 wavevectors, and a listed mode's share of the heat is that of all its equivalent wavevectors together. The modes nearest Γ also stand for the longer waves that the mesh misses, so their shares, and those of the lowest frequencies, depend on the mesh.", "Tunnelling between branches is in the conductivity, and is left out of the shares of the heat and of the medians.", "The grains' walls are taken to scatter every phonon. The values by axis within one grain include tunnelling.", "Wavevectors q are in the reciprocal axes of the conventional cell.", "The remaining notes are on the crystal's structure and ground state.", "The gap in r²SCAN+rVV10 is typically 20 to 30% too narrow, by our tests."], "values": {"conductivity_W_per_m_K": 4.0, "conductivity_by_axis_W_per_m_K": {"a": 5.2, "b": 5.2, "c": 1.7}, "isotopically_pure_conductivity_W_per_m_K": 4.1, "conductivity_in_100_nm_grains_W_per_m_K": 2.8, "conductivity_by_axis_within_one_100_nm_grain_W_per_m_K": {"a": 3.7, "b": 3.7, "c": 1.0}, "frequency_below_which_heat_is_carried_in_100_nm_grains_cm-1": {"50%": 64, "90%": 236}, "percent_of_heat_by_the_lowest_three_branches_in_100_nm_grains": 53, "lattice_thermal_diffusivity_mm2_per_s": 2.8, "isochoric_heat_capacity_MJ_per_m3_K": 1.46, "heat_carriers": {"median_free_path_nm": 42, "median_speed_km_per_s": 2.4, "median_lifetime_ps": 15, "percent_of_heat_capacity_that_carries_half_the_heat": 1.5}, "heat_carriers_along_the_best_direction": {"median_speed_km_per_s": 1.9, "median_lifetime_ps": 14, "percent_of_heat_capacity_that_carries_half_the_heat": 1.1}, "heat_carriers_along_the_worst_direction": {"median_speed_km_per_s": 1.5, "median_lifetime_ps": 27, "percent_of_heat_capacity_that_carries_half_the_heat": 0.38}, "frequency_below_which_heat_is_carried_cm-1": {"50%": 49, "90%": 219}, "percent_of_heat_by_frequency_cm-1": {"0 to 50": 50, "50 to 100": 22, "100 to 150": 6, "150 to 200": 10, "200 to 250": 7, "250 to 300": 3, "over 300": 2}, "percent_of_heat_by_branch": {"1": 23, "2": 22, "3": 22, "4": 2, "5": 3, "6": 1, "7 to 18": 28}, "modes_that_carry_the_most_heat": [{"branch": 3, "at": "q = (1/15, 0, 0)", "equivalent_wavevectors": 4, "frequency_cm-1": 25, "speed_km_per_s": 4.8, "lifetime_ps": 58, "percent_of_heat": 3.4}, {"branch": 3, "at": "q = (1/15, 0, 1/9)", "equivalent_wavevectors": 8, "frequency_cm-1": 29, "speed_km_per_s": 4.4, "lifetime_ps": 41, "percent_of_heat": 3.3}, {"branch": 3, "at": "q = (1/15, 1/15, 1/9)", "equivalent_wavevectors": 8, "frequency_cm-1": 38, "speed_km_per_s": 4.4, "lifetime_ps": 36, "percent_of_heat": 2.5}, {"branch": 3, "at": "q = (1/15, 1/15, 0)", "equivalent_wavevectors": 4, "frequency_cm-1": 35, "speed_km_per_s": 4.6, "lifetime_ps": 38, "percent_of_heat": 1.7}, {"branch": 1, "at": "q = (1/15, 0, 1/9)", "equivalent_wavevectors": 8, "frequency_cm-1": 17, "speed_km_per_s": 2.4, "lifetime_ps": 65, "percent_of_heat": 1.6}, {"branch": 2, "at": "q = (1/15, 0, 1/9)", "equivalent_wavevectors": 8, "frequency_cm-1": 20, "speed_km_per_s": 3.1, "lifetime_ps": 38, "percent_of_heat": 1.5}, {"branch": 2, "at": "q = (1/15, 0, 0)", "equivalent_wavevectors": 4, "frequency_cm-1": 17, "speed_km_per_s": 3.3, "lifetime_ps": 52, "percent_of_heat": 1.4}, {"branch": 3, "at": "q = (2/15, 1/15, 1/9)", "equivalent_wavevectors": 16, "frequency_cm-1": 54, "speed_km_per_s": 3.6, "lifetime_ps": 15, "percent_of_heat": 1.3}], "heat_capacity_weighted_anharmonic_linewidth_percent_of_frequency": 1.7, "cubic_forces_at_classical_thermal_displacements_percent_of_harmonic": 18, "four_phonon_percent_of_heat_carrying_phonons_scattering": 8, "tunnelling_percent_of_conductivity": 2}, "structure": {"origin_choice": 2, "cell": {"a": 4.48, "c": 7.855}, "sites": [["Rb", "2c", 0.25, 0.25, 0.3616], ["Mg", "2a", 0.75, 0.25, 0], ["P", "2c", 0.25, 0.25, 0.824]], "relaxed_in": "r²SCAN+rVV10", "starting_structure": "a calculated one, made by putting other elements into a structure from the Materials Project or the Crystallography Open Database and relaxing it with the learned potential PET-OMat"}, "ground_state": {"method": "r²SCAN+rVV10", "program": "dft", "energy_above_hull_meV_per_atom": 0, "magnetic_order": "none"}, "notes_on_the_results": {"notes": ["The conductivity would be 10% higher without four-phonon scattering, and 3% lower in the relaxation-time approximation.", "Our own correction for the longest sound waves, which phono3py's mesh samples poorly, gives 8% of the conductivity.", "By the fitted force constants, the lowest optical mode at Γ is 76 cm⁻¹, moving the atoms mostly perpendicular to c, with 99% of its kinetic energy on Rb; and the lowest mode of the waves that double the cell, at Z, is 33 cm⁻¹, moving the atoms mostly perpendicular to c, with 51% of its kinetic energy on Rb, 28% on P and 22% on Mg. Under 40 cm⁻¹ the fit can be off by tens of cm⁻¹, and can hide a weak instability. A mode can be low because its atoms are heavy, so these shares needn't show which atom is held most loosely.", "A separate calculation of its harmonic spectrum, by frozen waves, found no imaginary mode at its own wavevectors."]}, "run_times": {"this_property": ["Drawing of randomly displaced supercells: 1 s on 4 vCPUs (AMD EPYC).", "r²SCAN+rVV10 single point, 58 runs: from 4 s (30 atoms, 2×2×2 k-mesh) to 34 s (30 atoms, 3×3×3 k-mesh) on 16 vCPUs, summing to 6.6 min.", "r²SCAN+rVV10 single point, 54 runs: from 12 s (18 atoms, 12 k-points) to 25 s (24 atoms, 12 k-points) on 4 vCPUs (Intel Xeon), summing to 16 min.", "r²SCAN DFPT permittivity and Born charges with their ground state (6 atoms, 100 k-points, further k-points of its own for the field's response): 44 s on 4 vCPUs (Intel Xeon).", "phono3py and FourPhonon, phonon Boltzmann transport with three-phonon scattering and randomly sampled four-phonon processes, after a fit of force constants to given forces (6 atoms, 2,025 three-phonon q-points): 4.2 min on 16 vCPUs (AMD EPYC).", "Together these used 4.0 vCPU-hours."]}}